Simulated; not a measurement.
{"formula": "TiFe2Pd6", "space_group": "Fmmm", "property": "electric field gradients and quadrupole couplings", "method": {"name": "r²SCAN", "program": "our DFT code", "known_error": "In our tests on 74 crystals, none a known magnet or with a U, 83 quadrupole couplings lay typically 10% from the measured ones, but small ones can be far off, and in four salts with nearly degenerate d orbitals Fe's Mössbauer splittings were mostly 1.6 to 3 times too large."}, "notes": ["The gradients are for atoms at rest. Vzz is the tensor's principal value of largest size. A coupling is the size of eQVzz/h, for the isotope's tabulated quadrupole moment Q (Stone, IAEA, INDC(NDS)-0833, 2021). A site's number counts its element's sites in the structure's order.", "The gradients are those of the magnetic state, whose order, uneven filling of the orbitals or slight distortion can give a site a gradient or an asymmetry that the structure's symmetry forbids. Where it makes a site's atoms differ, the largest is given. An NQR line leaves out the hyperfine field of that order, which would split it.", "The remaining notes are on the crystal's structure and ground state.", "r²SCAN puts the magnetic metals Cr, Fe and Co too low in energy beside many of their compounds, so one that has been made can seem unstable, most of all where that element is among its competing phases.", "r²SCAN can give a metal moments that are too large, or that the real one lacks, and can choose the wrong order."], "caution": "Some of these results are doubtful; see the notes after them.", "values": {"sites": {"Ti": {"Vzz_1e21_V_per_m2": 0.97, "asymmetry": 0.04, "Vzz_axis": "along b", "isotope": "49Ti", "quadrupole_coupling_size_MHz": 5.79, "highest_NQR_line_MHz": 1.24}, "Fe": {"Vzz_1e21_V_per_m2": 2.87, "asymmetry": 0.11}, "Pd1": {"Vzz_1e21_V_per_m2": 6.69, "asymmetry": 0.44, "isotope": "105Pd", "quadrupole_coupling_size_MHz": 107, "highest_NQR_line_MHz": 31.0}, "Pd2": {"Vzz_1e21_V_per_m2": -5.94, "asymmetry": 0.94, "isotope": "105Pd", "quadrupole_coupling_size_MHz": 94.8, "highest_NQR_line_MHz": 25.3}}}, "structure": {"cell": {"a": 4.399, "b": 9.09, "c": 13.17}, "sites": [["Ti", "4a", 0, 0, 0], ["Fe", "8i", 0, 0, 0.3322], ["Pd", "8h", 0, 0.3455, 0], ["Pd", "16m", 0, 0.1539, 0.1662]], "relaxed_in": "r²SCAN", "starting_structure": "a calculated one from the Alexandria database"}, "ground_state": {"method": "r²SCAN", "program": "our DFT code", "energy_above_hull_meV_per_atom": 65, "magnetic_order": "ferromagnetic", "kind_of_order_is_decided_in_this_method": false}, "notes_on_the_results": {"notes": ["The gradient at Pd1 and Pd2 is what is left of large parts that cancel. In our repeats of gradients over 0.3 × 10²¹ V/m² that passed our other checks, our DFT code's and VASP's sizes differed by over a quarter at 3 of 36 sites of Pd and 12 of 55 of Pt.", "At Fe, Pd1 and Pd2, a coarser mesh of k-points may change the gradient by up to a quarter, or by 0.04 × 10²¹ V/m² where it is small.", "Where the asymmetry is near 1, Vzz's sign and axis say little.", "The remaining notes are on the crystal's structure and ground state.", "The magnetic order is undecided, since the lowest states are too close to rank with confidence."]}, "run_times": {"this_property": ["Our DFT code, r²SCAN single point with electric field gradients, 2 runs (9 atoms, spin-polarised): 96 s (1,536 k-points) and 2.1 min (3,000 k-points) on 16 vCPUs (Intel Xeon)."]}}